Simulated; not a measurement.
{"formula": "GdHI", "space_group": "R-3m", "property": "relaxed structure and formation energy", "method": {"name": "r²SCAN+rVV10", "program": "dft", "known_error": "On layered crystals in our tests, it missed measured formation enthalpies by 0.08 eV per atom and volumes by 1.9% on average. Its competing phases and elements may have used any of our builds. Put on one zero, their energies agreed within 0.13 meV per atom in nine of ten, but about one magnetic run in fifty ended in another state."}, "notes": ["A learned potential took the relaxation's first steps, and DFT finished it. No distortion of lower symmetry was looked for, except any that an order of spins or orbitals brings, so the crystal may be unstable against one.", "The values with spin–orbit coupling rest on a further run, with no atom moved and the spins started along c. All the others leave it out.", "The hull is built from a list of measured and predicted phases of these elements, in the same method. Most of those were relaxed by a learned potential and then loosely by DFT, which in a few left the potential's cell as it was.", "The formation energy leaves out zero-point energy, which matters with so much hydrogen.", "Our list of phases has no other structure of this formula, so none was compared.", "Without a U, r²SCAN+rVV10 can turn an insulating oxide or halide with moments into a metal."], "caution": "Some of these results are doubtful; see the notes after them.", "structure": {"cell": {"a": 3.976, "c": 31.284}, "sites": [["Gd", "6c", 0, 0, 0.1232], ["H", "6c", 0, 0, 0.1947], ["I", "6c", 0, 0, 0.3893]], "relaxed_in": "r²SCAN+rVV10", "before_relaxation": {"source": "a calculated one from the Open Quantum Materials Database", "space_group": "R-3m", "cell": {"a": 3.987, "c": 32.204}, "sites": [["Gd", "6c", 0, 0, 0.1246], ["H", "6c", 0, 0, 0.1939], ["I", "6c", 0, 0, 0.3929]]}}, "values": {"formation_energy_eV_per_atom": -1.17, "energy_above_hull_meV_per_atom": 0, "cohesive_energy_eV_per_atom": 3.86, "band_gap_eV": 0.0, "states_at_fermi_level_per_eV_per_atom": null, "unenhanced_sommerfeld_coefficient_mJ_per_K2_per_mol_of_atoms": null, "density_g_per_cm3": 6.63, "volume_Å3_per_atom": 23.79, "magnetic_order": "antiferromagnetic", "kind_of_order_is_decided_in_this_method": true, "net_moment_μB_per_formula_unit": 0.0, "formation_energy_with_spin_orbit_eV_per_atom": -1.163, "band_gap_with_spin_orbit_eV": 0.0, "states_at_fermi_level_with_spin_orbit_per_eV_per_atom": null, "dimensions_of_bonding": 2, "is_polar": false, "nearest_neighbours_Å": {"Gd–H": 2.24, "Gd–I": 3.11}, "neighbours": {"Gd": "4 H (1 at 2.24 and 3 at 2.35 Å) and 3 I at 3.11 Å", "H": "4 Gd (1 at 2.24 and 3 at 2.35 Å)", "I": "3 Gd at 3.11 Å"}, "shortest_distances_of_other_pairs_Å": {"Gd–Gd": 3.56}, "lowest_mixture_of_other_formulas": [{"formula": "GdH2", "space_group": "Fm-3m", "share_of_atoms": 0.5, "formation_energy_eV_per_atom": -0.766, "structure_is_from": "the Materials Project"}, {"formula": "GdI2", "space_group": "R3m", "share_of_atoms": 0.5, "formation_energy_eV_per_atom": -1.533, "structure_is_from": "Alexandria"}], "energy_above_that_mixture_meV_per_atom": -21}, "notes_on_the_results": {"notes": ["Through its 4 H and 3 I, Gd shares edges with 9 Gd.", "The strongest bonds, judged by their lengths, form layers, and the shortest contact between those is I–I at 4.19 Å.", "The formation energy is relative to ferromagnetic hcp Gd, H₂ molecules and solid I₂.", "It has no gap, as the valence and conduction bands overlap, by at least 0.10 eV.", "With spin–orbit coupling it has no gap, as the valence and conduction bands overlap by at least 0.06 eV. Without it there is none, as they overlap by at least 0.10 eV. The two overlaps come from different k-points, so a change in them needn't all be the coupling's.", "r²SCAN+rVV10 can choose the wrong magnetic order in a metal.", "No value is given for the states at the Fermi level or the Sommerfeld coefficient, since the states vary too steeply with energy there for an average to describe them."]}, "run_times": {"relaxation_and_ground_state": ["The learned potential PET-OMat, first guess at the structure, which DFT may not use (6 atoms): 11 s on 4 vCPUs (Intel Xeon).", "r²SCAN+rVV10 single point, 3 runs (6 atoms, spin-polarised): from 10 s (100 k-points) to 19 s (392 k-points, light settings) on 4 vCPUs (Intel Xeon), summing to 43 s.", "r²SCAN+rVV10 single point, 6 runs (12 atoms, 196 k-points, spin-polarised, light settings): 4 to 22 s each on 16 vCPUs, summing to 75 s.", "r²SCAN+rVV10 relaxation, 4 runs (6 atoms, spin-polarised): from 10 s (338 k-points, 2 steps) to 38 s (722 k-points, 6 steps) on 16 vCPUs (Intel Xeon), summing to 89 s.", "r²SCAN+rVV10 single point with band energies, 3 runs (6 atoms, 722 k-points, spin-polarised): from 11 s (bands at 9 k-points) to 29 s (bands at 208 k-points) on 16 vCPUs, summing to 63 s.", "r²SCAN+rVV10 single point with density of states (6 atoms, 169 k-points, 1,352-point k-mesh for the density of states, spin-polarised): 12 s on 16 vCPUs (Intel Xeon).", "r²SCAN+rVV10+SOC single point with density of states (6 atoms, 169 k-points, 1,352-point k-mesh for the density of states): 19 s on 16 vCPUs (AMD EPYC).", "r²SCAN+rVV10+SOC single point with band energies (6 atoms, 169 k-points, bands at 10 k-points): 15 s on 16 vCPUs (Intel Xeon).", "Together these used 76 vCPU-minutes."]}}